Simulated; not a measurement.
{"material": "LaRh₃ on 6H-SiC(0001)", "family": "contacts to silicon carbide", "design": {"semiconductor": "6H-SiC", "face": "(0001)", "contact": "LaRh3"}, "name": "LaRh₃ on 6H-SiC(0001)", "semiconductor": "6H-SiC", "semiconductor_face": "(0001)", "contact": "LaRh3", "contact_structure": "relaxed from COD 1539391", "contact_space_group": "R-3m", "spin": "none, so any magnetic order is left out", "terminating_element": null, "segregated_element": null, "method": "Periodic cells of alternating semiconductor and contact, each with two interfaces and its own orientation of the contact, which takes the strain. The learned potential PET-MAD chose each cell's endings and arrangement. Our DFT code then relaxed all but the semiconductor's middle in r²SCAN (PAW, 480 eV). A barrier joins r²SCAN's Fermi level to the bulk's HSE06 band edges through the electrostatic potential in that middle, with spin–orbit coupling in the valence edge. It is the named face's, and the interface energy is the mean of that face's and the opposite one's. The interface energy is against the bulk semiconductor and the strained contact, whose strain energy is the learned potential's, at the chemical potentials given, which are in the middle of any range that is left free, and against the pure element for any added atoms. That with no reservoir has each cell at the potentials that favour it least, of those that the two crystals allow. A relaxation has settled once its forces are under 0.12 eV/Å and the next step promises under 0.03 eV, or once they are under 0.35 eV/Å and two steps have gained under 0.03 eV.", "check_against_measurements": {"summary": "This method failed its comparison with measurements on such contacts. Against 8 published barriers of cleanly laid or reacted contacts on bare 6H-SiC, it was 0.39 eV off (root mean square), and 0.18 eV too high on average. Seven more, on oxygen-covered 3C-SiC, were 0.71 eV too low. Over all 15, the difference between two contacts was 0.51 eV off, which is worse than the 0.41 eV of predicting none, and had the right sign in only 12 of 23 pairs that differ by 0.2 eV or more. Most compounds, and interface energies, are unchecked. The calculated gaps are 0.11 to 0.14 eV under the measured ones in Hara's thesis (Kyoto University). So these values are this method's, and aren't known to be a real contact's.", "properties": {}}, "notes": ["with one cell, the barrier is that of the arrangement found, and another search could give a different one", "on this polar face the barrier is rough, as the potential's slope in the semiconductor's middle is followed in a straight line to the face", "every interface is clean and at 0 K; the search lets the outer 3 to 4 Å of each crystal mix, which for a reactive metal can take up most or all of the contact, as that may be only 11 Å thick", "the search is short and can miss the lowest arrangement, and the barriers have no image lowering or band bending", "the k-mesh is shifted to leave out the zone's centre, so states at a band's very edge aren't sampled; a negative barrier means that the Fermi level lies in the band, and its size is rough", "VASP supplied the band edges' small steps from the k-mesh to the true extrema, and the spin–orbit shift", "the search could add or remove outer atoms, so the element that meets the contact needn't be the one that usually ends this face"], "electron_barrier_eV": 1.41, "hole_barrier_eV": 1.5, "hse06_band_gap_eV": 2.91, "interface_energy_J_per_m2": 0.42, "interface_energy_with_no_reservoir_J_per_m2": 0.88, "values_are": "means over the cells", "cells_without_a_result": 0, "barrier_standard_error_eV": 0.27, "barrier_standard_error_is": "from the 0.27 eV by which such a contact's cells usually scatter", "chemical_potentials_against_the_elements_eV": {"Si": -0.36, "C": -0.36, "La": -1.1, "Rh": -0.37}, "cells": [{"contact_face": "(0001)", "contact_strains_percent": [0.2, 0.2], "area_angstrom2": 24.6, "formula": "C27La5Rh15Si31", "electron_barrier_eV": 1.41, "hole_barrier_eV": 1.5, "interface_energy_J_per_m2": 0.42, "rough_electron_barrier_at_the_opposite_face_eV": 1.05, "k_mesh": [6, 6, 1], "largest_force_eV_per_angstrom": 0.088, "relaxation_settled": true, "thickest_mixed_layer_angstrom": 0.0, "contact_atoms": 20, "contact_atoms_over_3.6_angstrom_from_the_semiconductors": 11, "structure_from_the_learned_potential": {"lattice_angstrom": [[0.0, 5.329, 0.0], [-4.615, -2.664, 0.0], [1.955, 1.216, 39.723]], "species": ["La", "Rh", "La", "Rh", "Rh", "Rh", "Si", "Si", "Si", "C", "C", "C", "Si", "Si", "Si", "C", "C", "C", "Si", "Si", "Si", "C", "C", "C", "Si", "Si", "Si", "C", "C", "C", "Si", "Si", "Si", "C", "C", "C", "Si", "Si", "Si", "C", "C", "C", "Si", "Si", "Si", "C", "C", "C", "Si", "Si", "Si", "C", "C", "C", "Si", "Si", "Si", "C", "C", "C", "Si", "Si", "Si", "Rh", "Si", "Rh", "La", "Rh", "La", "Rh", "Rh", "Rh", "Rh", "La", "Rh", "Rh", "Rh", "Rh"], "cartesian_positions_angstrom": [[-1.543, 2.662, -16.882], [-0.008, -0.002, -16.023], [-3.079, -0.002, -15.472], [-1.148, 4.231, -13.739], [-3.1, 2.218, -13.74], [-0.378, 1.538, -13.738], [-1.849, 0.728, -12.247], [-3.063, -1.431, -12.248], [-4.323, 0.7, -12.247], [-3.077, -1.769, -10.383], [-1.546, 0.883, -10.383], [-4.608, 0.883, -10.383], [-0.006, 1.772, -9.758], [-3.078, 1.781, -9.757], [-1.534, 4.436, -9.758], [-3.078, 1.78, -7.872], [-0.004, 1.773, -7.873], [-1.536, 4.438, -7.873], [-3.078, -0.001, -7.239], [-4.616, 2.664, -7.232], [-1.539, 2.664, -7.233], [-3.078, -0.001, -5.347], [-0.002, -0.0, -5.344], [-1.54, 2.664, -5.344], [-0.0, 1.776, -4.717], [-1.539, 4.44, -4.717], [-3.078, 1.776, -4.718], [0.0, 1.776, -2.831], [-1.538, 4.441, -2.831], [-3.077, 1.776, -2.831], [-1.538, 0.888, -2.204], [-3.077, -1.776, -2.204], [0.0, 3.553, -2.204], [-1.538, 0.888, -0.317], [-3.077, -1.776, -0.317], [0.0, 3.553, -0.317], [-3.077, 0.0, 0.314], [0.0, 0.0, 0.314], [-1.538, 2.664, 0.314], [-3.077, 0.0, 2.206], [0.0, 0.0, 2.206], [-1.538, 2.664, 2.206], [-1.538, 0.888, 2.831], [-3.077, -1.776, 2.831], [0.0, 3.553, 2.831], [-1.538, 0.89, 4.719], [-3.077, -1.775, 4.72], [-0.0, 3.555, 4.718], [0.0, 1.779, 5.349], [-1.538, 4.443, 5.349], [-3.077, 1.776, 5.349], [-1.538, 4.444, 7.236], [-3.077, 1.772, 7.236], [-4.614, -0.885, 7.237], [-1.543, 2.667, 7.865], [-4.611, 2.667, 7.865], [-3.075, -0.002, 7.876], [-1.552, 2.672, 9.752], [-4.6, 2.675, 9.759], [-3.073, -0.013, 9.781], [-3.075, 1.766, 10.442], [-0.015, 1.782, 10.398], [-1.514, 4.444, 10.425], [-2.851, 1.275, 12.728], [-0.661, 2.382, 12.661], [-0.731, 4.806, 12.612], [-2.832, 3.851, 14.111], [-1.048, 1.245, 14.804], [0.366, 3.875, 15.714], [-1.908, -0.115, 17.106], [0.404, 1.211, 17.148], [-1.904, 2.544, 17.094], [-2.635, 3.87, 19.255], [0.412, 3.877, 19.272], [-1.153, 1.219, 19.27], [-1.894, -0.12, 21.42], [0.415, 1.213, 21.405], [-1.898, 2.546, 21.428]]}, "structure_relaxed_in_r2scan": {"lattice_angstrom": [[0.0, 5.329, 0.0], [-4.615, -2.664, 0.0], [1.938, 1.222, 39.768]], "species": ["La", "Rh", "La", "Rh", "Rh", "Rh", "Si", "Si", "Si", "C", "C", "C", "Si", "Si", "Si", "C", "C", "C", "Si", "Si", "Si", "C", "C", "C", "Si", "Si", "Si", "C", "C", "C", "Si", "Si", "Si", "C", "C", "C", "Si", "Si", "Si", "C", "C", "C", "Si", "Si", "Si", "C", "C", "C", "Si", "Si", "Si", "C", "C", "C", "Si", "Si", "Si", "C", "C", "C", "Si", "Si", "Si", "Rh", "Si", "Rh", "La", "Rh", "La", "Rh", "Rh", "Rh", "Rh", "La", "Rh", "Rh", "Rh", "Rh"], "cartesian_positions_angstrom": [[-1.529, 2.655, -16.866], [0.01, 0.004, -16.038], [-3.072, -0.011, -15.494], [-1.136, 4.236, -13.72], [-3.098, 2.231, -13.72], [-0.389, 1.536, -13.717], [-1.855, 0.728, -12.246], [-3.058, -1.425, -12.247], [-4.321, 0.694, -12.249], [-3.078, -1.764, -10.381], [-1.552, 0.881, -10.38], [-4.607, 0.88, -10.382], [-0.008, 1.772, -9.758], [-3.079, 1.783, -9.758], [-1.534, 4.437, -9.757], [-3.08, 1.782, -7.87], [-0.006, 1.774, -7.87], [-1.536, 4.438, -7.87], [-3.078, 0.0, -7.242], [-4.618, 2.665, -7.234], [-1.54, 2.664, -7.235], [-3.076, 0.0, -5.347], [-0.001, 0.001, -5.344], [-1.539, 2.663, -5.344], [0.0, 1.777, -4.718], [-1.538, 4.44, -4.718], [-3.078, 1.777, -4.717], [0.0, 1.776, -2.831], [-1.538, 4.441, -2.831], [-3.077, 1.776, -2.831], [-1.538, 0.888, -2.204], [-3.077, -1.776, -2.204], [0.0, 3.553, -2.204], [-1.538, 0.888, -0.317], [-3.077, -1.776, -0.317], [0.0, 3.553, -0.317], [-3.077, 0.0, 0.314], [0.0, 0.0, 0.314], [-1.538, 2.664, 0.314], [-3.077, 0.0, 2.206], [0.0, 0.0, 2.206], [-1.538, 2.664, 2.206], [-1.538, 0.888, 2.831], [-3.077, -1.776, 2.831], [0.0, 3.553, 2.831], [-1.536, 0.89, 4.717], [-3.077, -1.776, 4.719], [-0.0, 3.556, 4.716], [0.001, 1.78, 5.347], [-1.538, 4.443, 5.346], [-3.076, 1.775, 5.347], [-1.536, 4.447, 7.233], [-3.076, 1.775, 7.234], [-4.613, -0.882, 7.235], [-1.543, 2.67, 7.864], [-4.609, 2.67, 7.863], [-3.073, 0.001, 7.877], [-1.551, 2.673, 9.75], [-4.598, 2.675, 9.758], [-3.071, -0.008, 9.786], [-3.078, 1.772, 10.433], [-0.01, 1.784, 10.387], [-1.516, 4.444, 10.414], [-2.861, 1.295, 12.737], [-0.635, 2.346, 12.64], [-0.731, 4.815, 12.602], [-2.778, 3.841, 14.143], [-1.034, 1.222, 14.783], [0.36, 3.873, 15.662], [-1.913, -0.111, 17.137], [0.376, 1.201, 17.146], [-1.914, 2.54, 17.081], [-2.661, 3.808, 19.234], [0.406, 3.871, 19.278], [-1.144, 1.27, 19.297], [-1.908, -0.132, 21.381], [0.418, 1.207, 21.405], [-1.903, 2.554, 21.445]]}}], "notes_on_the_results": {"notes": ["the search could add or remove atoms at the chemical potentials given, as if from a reservoir, and the interface energy includes what that gained; had the two crystals been their only source, with pure elements left over, the same cells would give 0.88 J/m², or less if those elements reacted in turn"]}, "run_times": ["structure search with the learned potential PET-MAD (78 atoms): 574 s on 16 vCPUs (AMD EPYC).", "r²SCAN relaxation in our DFT code (78 atoms): 81 s on 16 vCPUs (AMD EPYC).", "r²SCAN single point in our DFT code (78 atoms): 392 s on 16 vCPUs (Intel Xeon)."]}